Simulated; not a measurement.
{"formula": "Ba2CuTeO6", "space_group": "I4/mmm", "property": "magnetic ordering temperature, exchange couplings and magnons", "method": {"name": "r²SCAN linear response, with a classical Monte Carlo", "program": "The DFT code and UppASD 6.0.2", "known_error": "On insulators it came within a fifth of the measured ordering temperature for 10 of 16 in our first test, but within a quarter for only 3 of 11 in a second, where it gave 0.5 to 5 times the measured one."}, "notes": ["These values belong to the calculated collinear order, which may well not be the real one, and another order would have others.", "The spins are turned slightly, with all the electrons free to relax, and the energy is mapped on E = −Σ J e·e over pairs of unit vectors, so a positive J favours parallel spins.", "The response is on a k-mesh of 75 points, with 212 empty bands and a smearing of 0.05 eV.", "The model leaves out anisotropy, which can hold a collinear order against a small gain.", "The Curie–Weiss temperature is much rougher than an ordering temperature, and can have the wrong sign where couplings compete.", "A coupling's neighbours are the number of such pairs that an atom of its first site has, on average.", "With the same couplings, quantum spins S would have mean-field and Curie–Weiss temperatures (S + 1)/S times as large as these classical ones.", "On Cu, r²SCAN's magnons are probably too high, as Sr₂CuO₂Cl₂'s are by over half.", "The values leave out spin–orbit coupling.", "The remaining notes are on the crystal's structure and ground state.", "A real form can lie above another if it is made at high pressure or temperature. DFT can also misrank two forms, as r²SCAN puts rutile above anatase, and hcp Co above bcc.", "r²SCAN can choose the wrong magnetic order, or give one to a crystal that really has none."], "caution": "Some of these results are doubtful; see the notes after them.", "values": {"neel_temperature_K": null, "mean_field_temperature_K": null, "curie_weiss_temperature_K": -59, "model_keeps_the_order": false, "magnon_bandwidth_meV": null, "mean_spins_with_what_they_induce_μB": {"Cu": 0.92}, "chief_couplings": [{"pair": "Cu–Cu", "distance_Å": 5.59, "neighbours": 4, "spins": "opposed", "J_meV": -7.32}, {"pair": "Cu–Cu", "distance_Å": 5.89, "neighbours": 8, "spins": "half opposed", "J_meV": 1.58}, {"pair": "Cu–Cu", "distance_Å": 7.9, "neighbours": 2, "spins": "parallel", "J_meV": 0.56}, {"pair": "Cu–Cu", "distance_Å": 7.9, "neighbours": 2, "spins": "parallel", "J_meV": 0.38}]}, "structure": {"cell": {"a": 5.588, "c": 8.729}, "sites": [["Ba", "4d", 0, 0.5, 0.25], ["Cu", "2a", 0, 0, 0], ["Te", "2b", 0, 0, 0.5], ["O", "4e", 0, 0, 0.2813], ["O", "8h", 0.2524, 0.2524, 0]], "relaxed_in": "r²SCAN", "starting_structure": "a measured one from the Crystallography Open Database"}, "ground_state": {"method": "r²SCAN", "program": "dft", "energy_above_hull_meV_per_atom": 7, "magnetic_order": "antiferromagnetic"}, "notes_on_the_results": {"notes": ["In this calculation it is an insulator.", "All of one atom's couplings add up to: Cu +30.8 meV. In such a sum each counts as positive where it favours this order. The model fades them out between 7 and 14 Å, and each sum is of the faded ones, though the chief couplings are given whole. In the model, parallel spins lie 23 meV per spin above this order, with the structure held.", "Cooled in UppASD, the model ends in a spiral or canted state, 0.17 meV per spin below this order. That gain is 1.1% of the cooled state's energy. In that state the Cu–Cu pairs at 5.89 Å that are opposed in this order have a mean cosine of 0.00, and the Cu–Cu pairs at 5.89 Å that are parallel in this order have a mean cosine of 0.00.", "In a classical Monte Carlo (UppASD) the cooled state orders at 62 K, against 121 K in mean field. Since that state isn't the collinear order that was calculated, neither of its temperatures is given as a value. Couplings from small turns may not hold so far from the calculated order, so they suggest only that turning some spins would lower it.", "In our tests this response put near neighbours' couplings up to about 4 meV too far in favour of the order that it started from. With couplings as weak as these, that can decide whether the order is stable, and raise its temperature and its magnons' energies and speeds.", "The remaining notes are on the crystal's structure and ground state.", "The crystal's relaxation began in space group I4/m with 10 atoms in the primitive cell, and ended within 0.03 Å of the higher symmetry of space group I4/mmm.", "The crystal lies 7 meV per atom above another structure of this formula, one from the Materials Project in space group P-1.", "Without a U, the gap in r²SCAN of a compound with moments on an open d shell can be several times too narrow."]}, "run_times": {"this_property": ["r²SCAN single point (20 atoms, 60 k-points, spin-polarised, light settings): 9 s on 16 vCPUs (AMD EPYC).", "r²SCAN single point with exchange couplings (20 atoms, 75 k-points, spin-polarised): 2.1 min on 16 vCPUs (AMD EPYC).", "UppASD, classical Heisenberg Monte Carlo temperature scan with the model's ground state (2 spins and 78 couplings per cell, supercells of some thousands of spins): 59 s on 16 vCPUs (AMD EPYC).", "Together these used 51 vCPU-minutes."]}}